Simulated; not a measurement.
{"title": "Selective deposition: binding and first reactions of MoOCl₄ [tetrachlorooxomolybdenum] on Si(110), with one H on each top Si atom", "notation": "A star marks what is bound to the surface. ·H marks a molecule or ligand that has taken up a hydrogen.", "series": [{"series": "Selective deposition: MoOCl₄ [tetrachlorooxomolybdenum] on each surface", "what_changes": "the surface"}, {"series": "Selective deposition: each precursor on Si(110), with one H on each top Si atom", "what_changes": "the precursor"}], "method": {"slab": "The slab was cut from the bulk crystal, with 5 atomic layers and an H-capped back. The lowest layer and its H are held. For this record DFT relaxed all but the 24 held atoms of the slab's 84 (Si₆₀H₂₄), in a periodic cell of 11.53 by 10.87 Å at 90° (1.25 nm²) that is 30 Å high.", "dft": "Plane-wave PAW DFT, with a cutoff of 540 eV (around which the plane waves fade out), a 2×2 mesh of k-points shifted from Γ by 0.5 and 0.5 of a step, Gaussian smearing of 0.01 eV and a dipole correction. Each gas is one molecule in a box, at the same cutoff. Structures were converged on r²SCAN+rVV10's own forces, to 0.03 eV/Å unless a doubt says otherwise, by our optimiser, in which a learned potential only chooses the next point. Each energy is then a single point with a search for lower electronic states, magnetic ones included. The values in HSE06-D3(BJ), optB88-vdW and rev-vdW-DF2 are such single points on r²SCAN+rVV10's structures, and not those methods' own minima or saddles. ωB97M-V was run only where r²SCAN+rVV10 gives the slab a gap of over 1.2 eV in all the states concerned.", "search_for_poses": "Poses of the whole molecule were proposed by the learned potential PET-MAD-S 1.6.0 and another learned potential, from 208 starts and by brief heating. DFT relaxed 6 of the lowest. The bound state is the lowest that stayed whole, of those and of the reactions' own starts, and a lower one may exist.", "search_for_reactions": "The sorts of reaction were chosen by rule, from the molecule's groups and the face's sites. Each was searched with the potential PET-MAD (PET-MAD-S 1.6, learned from r²SCAN without spin), with D3(BJ) added, from many docked starts at a few sites of each kind and from the lowest poses, by climbing from half-made bonds and by driving them. A second search with a learned potential proposed further paths. DFT followed the likeliest paths of the likeliest sorts, going by their tops and by how firmly their products are held. A product is its own path's, and a lower one may lie at another site. A saddle has a negative curvature in DFT, and was followed down on both sides. No barrier was searched for between the gas, the bound state and a path's own start. A lower path, or another reaction altogether, may exist.", "warnings": "The optimiser's points go through the program's interface for dynamics, which can warn of a trajectory's energy whenever the search jumps to an unrelated structure. A real change of electronic state at a given structure shows against its single point, and is then listed as a doubt.", "states": "All of these are r²SCAN+rVV10's, unless a key names another method. An atom's number is its place in the cell, and a bonded neighbour is any atom within about 1.3 times the sum of the covalent radii, which at a saddle can be a mere contact. Energies count from the surface before the step, with any arriving gas far away. An imaginary wavenumber is from DFT's curvature along a direction that the optimiser's model gave, so its size is a lower limit. Bader's charges are left out where their basins were doubtful, and on a slab with covalent bonds between like atoms, where their signs can mislead. Löwdin's are on another scale, and are too positive by the electrons that their orbitals miss, as their mean shows. Atoms' moments are Hirshfeld's. A slab's gap and edges are those of the whole thin slab at its k-points, surface states and underside included, so they aren't the material's own. Those points omit Γ, so they can overstate even the slab's gap, and serve only to compare states. Where a molecule has no bound empty level, its LUMO is a state of its box. The dipole is the whole cell's, and is positive where its positive end is on top. Lists of vibrations hold the other atoms still, and so can give a smaller imaginary one. Positions are those of the molecule and the atoms that hold it, with the vacuum along +z."}, "known_errors": ["This method's transition states missed our check against measurements: r²SCAN+rVV10 put 18 of 19, mostly of small molecules on silicon and metals, lower against the gas than experiments do, and was off by 0.38 eV on average (76% of their mean size, or 3.7 decades in a rate at 250 °C), and rev-vdW-DF2 by 0.30 eV (59%). A second check judged r²SCAN+rVV10's mean errors by pass marks that we fixed beforehand. Its measurements are mostly of small molecules, and its desorptions mostly of weakly bound ones, near 200 K. The 55 free-energy barriers to desorption from metals were 22% off, mostly too high, which passes, but is no better than guessing one value for all (rev-vdW-DF2 was 30% off, mostly too low, and misses). Without Au and Ag r²SCAN+rVV10's error is 32%, which would miss. The 31 on bare oxides and graphite were 18% off, which passes (rev-vdW-DF2 was 29% off, and misses). The 20 prefactors of desorption were 1.5 decades off, mostly too high, which only just passes, but is no better than guessing one value for all. The 16 free-energy barriers to a first reaction on metals were 26% off, mostly too low, which misses (rev-vdW-DF2 was 26% off, mostly too low, and misses). The 14 free-energy barriers to a layer's decomposition on metals were 51% off, mostly too high, which misses, and is no better than guessing one value for all (rev-vdW-DF2 was 50% off, and misses). The worst was four times too high, in a perfect layer that left its fragments no free site, and 3 more layers gave no value. The 10 chances that a precursor reacts at a collision were 4.2 decades off, too high in 8, which misses, and is no better than guessing one value for all (rev-vdW-DF2 was 4.0 decades off, too high in 8, and misses). About half of those references are our estimates from the dose that saturates a face, whereas the calculation is for its best site. The 12 chances that H₂ or CH₄ reacts at a collision with a metal were 1.6 decades off, too high in 12, which passes (rev-vdW-DF2 was 1.0 decades off, too high in 10, and passes). The 43 full layers' densities were 27% off, which misses. On metals the outcome was right for 42 of 43 molecules that react on heating, and 18 of 27 that leave whole, which misses. Another 5 of its slowest cases hadn't ended. No rate was checked for a precursor of Mo, Ru or Hf, on a native oxide, or for any precursor on a layer.", "In r²SCAN+rVV10, 39 bound states moved by 0.02 eV on average (1% of the binding), and by 0.2 eV at most. The tops of 34 fastest reactions moved by 0.11 eV (11% of the barrier): four were lower by 0.1 to 0.5 eV, and three were higher, the worst by 0.8 and 1.2 eV. Once a slower reaction's top fell by 0.5 eV, which made it the fastest. Both searches share their potentials and their rules for sites, so they can miss the same path.", "Outside the rates, energies are electronic ones, extrapolated to no smearing, with no zero-point, thermal or entropy terms and no spin–orbit coupling. They hold for this slab and coverage, and the slab's size wasn't varied for this case.", "The face is one ideal slab, without steps, defects or impurities other than any that its description names, and it carries one such molecule in each cell.", "These are calculated steps on ideal slabs, and no forecast of whether or where a film grows, even where the methods agree. A rule that we built on such steps called 22 of 50 published cases of selective deposition rightly (44%), where always saying “no selectivity” gets 25."], "doubts": ["Some of these results are doubtful; see the notes after them."], "binding": {"value": {"quantity": "adsorption energy, which is negative where it binds. With its sign turned it's the barrier to desorption, if none lies in the way of adsorption", "eV": {"r²SCAN+rVV10": -0.63, "HSE06-D3(BJ)": -0.72, "optB88-vdW": -0.78, "rev-vdW-DF2": -0.62}, "agreement": "The slab's 4 methods with dispersion agree on the sign, and span 0.16 eV, or 25% of r²SCAN+rVV10's value."}, "relaxed_poses_above_the_lowest_in_r²SCAN+rVV10_eV": "0.00, 0.00, 0.07, 0.14, 0.16, 0.17. These are the relaxations' own energies, before any search for a lower magnetic state.", "held_by": "no bond or hydrogen bond, going by distances", "shortest_distances_Å": {"its Mo to the face's H": 2.85}, "states": {"the surface alone": {"bonded_neighbours_Å": {"H79": "Si55 1.49", "H81": "Si57 1.50"}, "loewdin_charges_e": {"H79": -0.05, "H81": -0.05, "mean of all atoms": 0.04}, "gap_eV": {"r²SCAN+rVV10": 2.07, "HSE06-D3(BJ)": 2.5}, "band_edges_from_the_vacuum_eV": {"r²SCAN+rVV10": {"highest_filled": -5.3, "lowest_empty": -3.23}, "HSE06-D3(BJ)": {"highest_filled": -5.52, "lowest_empty": -3.02}}, "dipole_e_Å": 0.0}, "the free molecule": {"bonded_neighbours_Å": {"Mo85": "O86 1.65, Cl90 2.29, Cl87 2.29, Cl89 2.29, Cl88 2.29", "Cl90": "Mo85 2.29"}, "loewdin_charges_e": {"Mo85": 1.43, "Cl90": -0.23, "mean of all atoms": 0.04}, "homo_lumo_gap_eV": {"r²SCAN+rVV10": 1.66, "HSE06-D3(BJ)": 2.49}}, "the bound molecule": {"bonded_neighbours_Å": {"H79": "Si55 1.49", "H81": "Si57 1.50", "Mo85": "O86 1.65, Cl87 2.31, Cl90 2.31, Cl88 2.31, Cl89 2.31", "Cl90": "Mo85 2.31"}, "loewdin_charges_e": {"H79": -0.04, "H81": -0.08, "Mo85": 1.39, "Cl90": -0.29, "mean of all atoms": 0.04}, "moments_muB": {"cell": 0.0, "Mo85": 0.28}, "gap_eV": {"r²SCAN+rVV10": 0.0, "HSE06-D3(BJ)": 0.01}, "dipole_e_Å": -0.71}}, "vibrations": {"method": "r²SCAN+rVV10, harmonic, with imaginary wavenumbers written as negative", "moving_atoms": "Cl4MoO", "zero_point_energy_less_the_reactants_eV": 0.01, "wavenumbers_per_cm": [1057, 387, 380, 357, 296, 254, 251, 209, 163, 156, 155, 71, 51, 46, 37, 30, 24, 11]}, "positions_Å": "Si55 3.83 10.88 14.87; Si57 7.69 10.86 14.90; H79 3.77 11.78 16.05; H81 7.69 11.79 16.07; Mo85 7.69 11.69 18.92; O86 7.68 11.70 20.57; Cl87 9.92 11.68 18.34; Cl88 7.68 13.93 18.37; Cl89 7.69 9.44 18.39; Cl90 5.45 11.67 18.33"}, "notes_on_the_binding": ["HSE06-D3(BJ)'s values are less sure, since the program warned of the bound molecule (gap may close, unstable filling)."], "reactions": [{"sort": "exchange of its Cl with the face's Si–H", "equation": "Si–H* + MoOCl₄ → Si–MoOCl₃* + HCl", "reacting_bonds": {"where_the_path's_search_began": "at a SiH bonded to three Si, with that group's own hydrogen", "bonds_to_form": ["H73–Cl88", "Mo85–Si49"], "bonds_to_break": ["Si49–H73"], "bonds_free_to_break_or_stay": ["Mo85–Cl88"]}, "outcome": "Two saddles were found on the path. The product has a lower form, which a learned potential found and DFT relaxed, and the way to it wasn't calculated.", "doubts": ["Some of these results are doubtful; see the notes after them."], "values": [{"quantity": "barrier, from the bound molecule to the highest saddle", "eV": {"r²SCAN+rVV10": 1.32, "HSE06-D3(BJ)": 0.87, "optB88-vdW": 1.5, "rev-vdW-DF2": 1.48}, "agreement": "The slab's 4 methods with dispersion span 0.63 eV, or 48% of r²SCAN+rVV10's value."}, {"quantity": "energy of the highest saddle, from the reactants apart", "eV": {"r²SCAN+rVV10": 0.7, "HSE06-D3(BJ)": 0.15, "optB88-vdW": 0.72, "rev-vdW-DF2": 0.86}, "agreement": "The slab's 4 methods with dispersion agree on the sign, and span 0.71 eV, or 101% of r²SCAN+rVV10's value."}, {"quantity": "reaction energy with all the products on the surface, from the reactants apart", "eV": {"r²SCAN+rVV10": 0.49, "HSE06-D3(BJ)": 0.2, "optB88-vdW": 0.34, "rev-vdW-DF2": 0.44}, "agreement": "The slab's 4 methods with dispersion agree on the sign, and span 0.29 eV, or 59% of r²SCAN+rVV10's value."}, {"quantity": "reaction energy with the by-product in the gas, from the reactants apart", "eV": {"r²SCAN+rVV10": 0.71, "HSE06-D3(BJ)": 0.47, "optB88-vdW": 0.61, "rev-vdW-DF2": 0.66}, "agreement": "The slab's 4 methods with dispersion agree on the sign, and span 0.24 eV, or 34% of r²SCAN+rVV10's value."}, {"quantity": "the same, with the product in its settled form", "eV": {"r²SCAN+rVV10": 0.45, "HSE06-D3(BJ)": -0.01, "optB88-vdW": 0.35, "rev-vdW-DF2": 0.42}, "agreement": "The slab's 4 methods with dispersion lie on both sides of zero, and span 0.46 eV, or 102% of r²SCAN+rVV10's value."}, {"quantity": "desorption energy of the by-product, which includes the surface's relaxation afterwards, with no barrier searched for", "eV": {"r²SCAN+rVV10": 0.23, "HSE06-D3(BJ)": 0.27, "optB88-vdW": 0.27, "rev-vdW-DF2": 0.21}, "agreement": "The slab's 4 methods with dispersion agree on the sign, and span 0.06 eV, or 26% of r²SCAN+rVV10's value."}], "notes": ["In the potential, 1 of the 38 paths that were found reached the product with no saddle.", "HSE06-D3(BJ)'s values are less sure, since the program warned of the path's start, saddle 1 and the path's end (gap may close, unstable filling, changed order).", "optB88-vdW's values are less sure, since the program warned of saddle 1 (changed order).", "rev-vdW-DF2's values are less sure, since the program warned of saddle 1 (changed order)."], "states": [{"state": "the path's start", "is": "a minimum", "energy_eV": -0.48, "lengths_Å": {"H73–Cl88": 2.82, "Mo85–Si49": 4.99, "Si49–H73": 1.49, "Mo85–Cl88": 2.32}, "bonded_neighbours_Å": {"Si49": "H73 1.49, Si58 2.34, Si46 2.34, Si56 2.34", "H73": "Si49 1.49", "Mo85": "O86 1.66, Cl87 2.29, Cl89 2.29, Cl90 2.32, Cl88 2.32", "Cl88": "Mo85 2.32"}, "loewdin_charges_e": {"Si49": 0.15, "H73": -0.04, "Mo85": 1.39, "Cl88": -0.3, "mean of all atoms": 0.04}, "moments_muB": {"cell": 0.0, "Mo85": -0.26}, "gap_eV": {"r²SCAN+rVV10": 0.0, "HSE06-D3(BJ)": 0.01}, "dipole_e_Å": -0.68}, {"state": "saddle 1", "is": "a saddle", "energy_eV": 0.61, "lengths_Å": {"H73–Cl88": 1.3, "Mo85–Si49": 4.5, "Si49–H73": 3.57, "Mo85–Cl88": 2.75}, "angles_deg": {"Si49–H73–Cl88": 140, "Mo85–Cl88–H73": 99, "H73–Si49–Mo85": 45, "Cl88–Mo85–Si49": 75}, "imaginary_wavenumber_per_cm": 20, "bonded_neighbours_Å": {"Si49": "Si56 2.33, Si58 2.33, Si46 2.33", "H73": "Cl88 1.30", "Mo85": "O86 1.66, Cl89 2.27, Cl87 2.28, Cl90 2.29, Cl88 2.75", "Cl88": "H73 1.30, Mo85 2.75"}, "loewdin_charges_e": {"Si49": 0.0, "H73": 0.27, "Mo85": 1.3, "Cl88": -0.06, "mean of all atoms": 0.04}, "moments_muB": {"cell": -2.0, "Mo85": -0.8, "Si49": -0.55, "Cl89": -0.11}, "gap_eV": {"r²SCAN+rVV10": 0.79, "HSE06-D3(BJ)": 1.34}, "dipole_e_Å": -0.25}, {"state": "intermediate 1", "is": "a minimum", "energy_eV": 0.58, "lengths_Å": {"H73–Cl88": 1.31, "Mo85–Si49": 4.17, "Si49–H73": 4.39, "Mo85–Cl88": 2.75}}, {"state": "saddle 2", "is": "a saddle", "energy_eV": 0.7, "lengths_Å": {"H73–Cl88": 1.29, "Mo85–Si49": 3.63, "Si49–H73": 5.08, "Mo85–Cl88": 3.41}, "angles_deg": {"Si49–H73–Cl88": 112, "Mo85–Cl88–H73": 90, "H73–Si49–Mo85": 46, "Cl88–Mo85–Si49": 107}, "imaginary_wavenumber_per_cm": 56, "bonded_neighbours_Å": {"Si49": "Si56 2.33, Si58 2.33, Si46 2.35", "H73": "Cl88 1.29", "Mo85": "O86 1.66, Cl87 2.26, Cl89 2.27, Cl90 2.28", "Cl88": "H73 1.29"}, "loewdin_charges_e": {"Si49": 0.01, "H73": 0.26, "Mo85": 1.29, "Cl88": -0.15, "mean of all atoms": 0.04}, "moments_muB": {"cell": 0.0, "Mo85": 0.67, "Si49": -0.46}, "gap_eV": {"r²SCAN+rVV10": 0.71, "HSE06-D3(BJ)": 1.11}, "dipole_e_Å": -0.39}, {"state": "the path's end", "is": "a minimum", "energy_eV": 0.49, "lengths_Å": {"H73–Cl88": 1.29, "Mo85–Si49": 2.77, "Si49–H73": 5.14, "Mo85–Cl88": 4.61}, "bonded_neighbours_Å": {"Si49": "Si56 2.36, Si58 2.37, Si46 2.41, Mo85 2.77", "H73": "Cl88 1.29", "Mo85": "O86 1.66, Cl89 2.28, Cl87 2.31, Cl90 2.32, Si49 2.77", "Cl88": "H73 1.29"}, "loewdin_charges_e": {"Si49": -0.14, "H73": 0.26, "Mo85": 1.27, "Cl88": -0.2, "mean of all atoms": 0.04}, "moments_muB": {"cell": 0.0, "Mo85": 0.47}, "gap_eV": {"r²SCAN+rVV10": 0.07, "HSE06-D3(BJ)": 0.1}, "dipole_e_Å": -0.77}, {"state": "the surface after the step", "is": "a minimum", "lengths_Å": {"Mo85–Si49": 2.77}, "bonded_neighbours_Å": {"Si49": "Si58 2.36, Si56 2.36, Si46 2.42, Mo85 2.77", "Mo85": "O86 1.66, Cl90 2.29, Cl89 2.29, Cl87 2.31, Si49 2.77"}, "loewdin_charges_e": {"Si49": -0.14, "Mo85": 1.28, "mean of all atoms": 0.04}, "moments_muB": {"cell": 0.0, "Mo85": 0.39}, "gap_eV": {"r²SCAN+rVV10": 0.07, "HSE06-D3(BJ)": 0.12}, "band_edges_from_the_vacuum_eV": {"HSE06-D3(BJ)": {"highest_filled": -6.38, "lowest_empty": -6.26}}, "dipole_e_Å": -0.62}, {"state": "the leaving gas", "is": "a molecule of HCl", "lengths_Å": {"H73–Cl88": 1.28}, "bonded_neighbours_Å": {"H73": "Cl88 1.28", "Cl88": "H73 1.28"}, "loewdin_charges_e": {"H73": 0.28, "Cl88": -0.19, "mean of all atoms": 0.05}, "homo_lumo_gap_eV": {"r²SCAN+rVV10": 7.77, "HSE06-D3(BJ)": 8.29}}, {"state": "the settled product", "bonded_neighbours_Å": {"Si49": "Si58 2.35, Si56 2.35, Si46 2.39, Mo85 2.59", "Mo85": "O86 1.70, Cl90 2.24, Cl87 2.25, Cl89 2.36, Si49 2.59"}, "loewdin_charges_e": {"Si49": 0.05, "Mo85": 1.2, "mean of all atoms": 0.04}, "gap_eV": {"r²SCAN+rVV10": 0.74, "HSE06-D3(BJ)": 1.28}, "dipole_e_Å": -0.29}], "vibrations_at_its_top": {"method": "r²SCAN+rVV10, harmonic, with imaginary wavenumbers written as negative", "moving_atoms": "HCl4MoOSi", "zero_point_energy_less_the_reactants_eV": -0.04, "wavenumbers_per_cm": [2865, 1016, 427, 399, 380, 378, 364, 276, 229, 219, 167, 161, 143, 114, 106, 75, 62, 55, 44, 32, 27, 26, 22, -61]}, "positions_Å": {"saddle 2": "Si46 5.76 2.72 13.01; Si49 5.76 4.16 14.86; Si56 3.83 5.46 14.87; Si58 7.71 5.44 14.91; H73 2.16 2.05 17.75; Mo85 5.64 3.01 18.30; O86 5.68 1.68 17.31; Cl87 5.85 2.30 20.44; Cl88 2.66 1.40 18.74; Cl89 7.69 3.96 18.22; Cl90 4.04 4.63 18.31", "the surface after the step": "Si46 5.77 2.75 13.13; Si49 5.77 4.06 15.16; Si56 3.84 5.41 14.92; Si58 7.69 5.41 14.92; Mo85 5.77 3.01 17.73; O86 5.78 1.40 17.36; Cl87 5.76 3.29 20.03; Cl89 7.94 3.74 17.76; Cl90 3.59 3.72 17.75"}, "notes_on_the_results": {"doubts": ["Another proposed path, which might be lower, came to nothing in DFT. The path has a hump, at which no saddle was found.", "The total spin changes between the path's start and saddle 1. The crossing between the spin states wasn't calculated, and may lie higher or slow the step.", "The total spin changes between saddle 1 and intermediate 1. The crossing between the spin states wasn't calculated, and may lie higher or slow the step.", "The program warned of the electronic state or energy of saddle 1 (changed order)."]}}, {"sort": "addition of the face's Si–H to its oxo ligand", "equation": "Si–H* + MoOCl₄ → Si–(MoOCl₄·H)*", "reacting_bonds": {"where_the_path's_search_began": "at a SiH bonded to three Si, with that group's own hydrogen", "bonds_to_form": ["H73–Mo85", "O86–Si49"], "bonds_to_break": ["Si49–H73"]}, "outcome": "One saddle was found on the path.", "doubts": ["Some of these results are doubtful; see the notes after them."], "values": [{"quantity": "barrier, from the bound molecule to the highest saddle", "eV": {"r²SCAN+rVV10": 1.2, "HSE06-D3(BJ)": 1.03, "optB88-vdW": 1.17, "rev-vdW-DF2": 1.12}, "agreement": "The slab's 4 methods with dispersion span 0.17 eV, or 14% of r²SCAN+rVV10's value."}, {"quantity": "energy of the highest saddle, from the reactants apart", "eV": {"r²SCAN+rVV10": 0.57, "HSE06-D3(BJ)": 0.31, "optB88-vdW": 0.39, "rev-vdW-DF2": 0.5}, "agreement": "The slab's 4 methods with dispersion agree on the sign, and span 0.26 eV, or 46% of r²SCAN+rVV10's value."}, {"quantity": "reaction energy with all the products on the surface, from the reactants apart", "eV": {"r²SCAN+rVV10": -0.26, "HSE06-D3(BJ)": -0.57, "optB88-vdW": -0.38, "rev-vdW-DF2": -0.23}, "agreement": "The slab's 4 methods with dispersion agree on the sign, and span 0.34 eV, or 131% of r²SCAN+rVV10's value."}], "notes": ["HSE06-D3(BJ)'s values are less sure, since the program warned of the path's start and the saddle (gap may close, unstable filling, dispersion reference change)."], "states": [{"state": "the saddle", "is": "a saddle", "energy_eV": 0.57, "lengths_Å": {"H73–Mo85": 1.84, "O86–Si49": 2.34, "Si49–H73": 1.64}, "angles_deg": {"Si49–H73–Mo85": 122, "H73–Si49–O86": 65}, "imaginary_wavenumber_per_cm": 175, "bonded_neighbours_Å": {"Si49": "H73 1.64, Si56 2.34, Si58 2.35, Si46 2.39, Mo85 3.04", "H73": "Si49 1.64, Mo85 1.84", "Mo85": "O86 1.72, H73 1.84, Cl89 2.30, Cl87 2.32, Cl88 2.34, Cl90 2.36, Si49 3.04", "O86": "Mo85 1.72"}, "loewdin_charges_e": {"Si49": 0.32, "H73": -0.05, "Mo85": 1.31, "O86": -0.46, "mean of all atoms": 0.04}, "gap_eV": {"r²SCAN+rVV10": 0.77, "HSE06-D3(BJ)": 1.11}, "dipole_e_Å": -0.71}, {"state": "the path's end", "is": "a minimum", "energy_eV": -0.26, "lengths_Å": {"H73–Mo85": 1.65, "O86–Si49": 1.7, "Si49–H73": 2.96}, "bonded_neighbours_Å": {"Si49": "O86 1.70, Si56 2.35, Si58 2.36, Si46 2.36", "H73": "Mo85 1.65", "Mo85": "H73 1.65, O86 1.83, Cl89 2.26, Cl88 2.27, Cl87 2.30, Cl90 2.45", "O86": "Si49 1.70, Mo85 1.83"}, "loewdin_charges_e": {"Si49": 0.54, "H73": 0.01, "Mo85": 1.25, "O86": -0.58, "mean of all atoms": 0.04}, "gap_eV": {"r²SCAN+rVV10": 0.59, "HSE06-D3(BJ)": 1.05}, "dipole_e_Å": -0.53}], "notes_on_the_results": {"doubts": ["A lower electronic state turned up at the path's start, and was relaxed there. The path itself was followed in a higher one."]}}, {"sort": "a swap of its Cl for the hydrogen of the face's Si–H", "equation": "Si–H* + MoOCl₄ → Si–Cl* + MoHOCl₃", "reacting_bonds": {"where_the_path's_search_began": "at a SiH bonded to three Si", "bonds_to_form": ["Si52–Cl87", "Mo85–H76"], "bonds_to_break": ["Si52–H76"], "bonds_free_to_break_or_stay": ["Mo85–Cl87"]}, "outcome": "One saddle was found on the path.", "doubts": ["Some of these results are doubtful; see the notes after them."], "clusters": "A value “on a cluster” is the slab's in HSE06-D3(BJ), plus the named method's less HSE06-D3(BJ)'s on H10Cl4MoOSi4, which is cut from each structure around the reacting atoms, with H on its 7 cut bonds. A gas is its own cluster. Those runs are the DFT code's, all-electron and scalar-relativistic, with the functionals in x2c-TZVPPall with added diffuse functions, and with no counterpoise correction. CCSD(T) is on restricted Hartree–Fock orbitals, with a frozen core and frozen natural orbitals, in x2c-TZVPPall, and MP2 adds the step to x2c-QZVPPall with diffuse functions, without extrapolating. Whatever the cluster leaves out, such as most of a molecule's binding by dispersion, stays the hybrid's. As a test of the cut, the change from r²SCAN+rVV10 to HSE06-D3(BJ) in the reaction energy differs by 0.03 eV between cluster and slab, or 16% of that value.", "values": [{"quantity": "barrier, from the bound molecule to the highest saddle", "eV": {"r²SCAN+rVV10": 1.4, "HSE06-D3(BJ)": 1.27, "optB88-vdW": 1.38, "rev-vdW-DF2": 1.3}, "agreement": "The slab's 4 methods with dispersion span 0.13 eV, or 9% of r²SCAN+rVV10's value."}, {"quantity": "energy of the highest saddle, from the reactants apart", "eV": {"r²SCAN+rVV10": 0.77, "HSE06-D3(BJ)": 0.55, "optB88-vdW": 0.6, "rev-vdW-DF2": 0.69, "ωB97M-V on a cluster": 0.73}, "agreement": "The slab's 4 methods with dispersion agree on the sign, and span 0.22 eV, or 29% of r²SCAN+rVV10's value."}, {"quantity": "energy of the path's last minimum, from the reactants apart. It lies near or above the products apart, and no barrier between the two is known", "eV": {"r²SCAN+rVV10": -0.1, "HSE06-D3(BJ)": -0.42, "optB88-vdW": -0.2, "rev-vdW-DF2": -0.08, "ωB97M-V on a cluster": -0.48}, "agreement": "The slab's 4 methods with dispersion agree on the sign, and span 0.34 eV, or 340% of r²SCAN+rVV10's value."}, {"quantity": "reaction energy with the by-product in the gas, from the reactants apart", "eV": {"r²SCAN+rVV10": -0.2, "HSE06-D3(BJ)": -0.41, "optB88-vdW": -0.18, "rev-vdW-DF2": -0.19, "ωB97M-V on a cluster": -0.54}, "agreement": "The slab's 4 methods with dispersion agree on the sign, and span 0.23 eV, or 115% of r²SCAN+rVV10's value."}], "notes": ["CCSD(T) on a cluster gave no energy for the arriving gas, the path's start, the saddle and the leaving gas. Its T₁ diagnostic of 0.026 is too large for one reference to be trusted.", "HSE06-D3(BJ)'s values, and those on a cluster that build on them, are less sure, since the program warned of the path's start (gap may close, unstable filling).", "ωB97M-V on a cluster gave no energy for the path's start. A closed shell or a doublet on the cluster can't stand for the slab's spin."], "states": [{"state": "the saddle", "is": "a saddle", "energy_eV": 0.77, "lengths_Å": {"Si52–Cl87": 2.76, "Mo85–H76": 1.9, "Si52–H76": 1.63, "Mo85–Cl87": 2.5}, "angles_deg": {"H76–Si52–Cl87": 58, "Mo85–Cl87–Si52": 82, "Si52–H76–Mo85": 156, "Cl87–Mo85–H76": 63}, "imaginary_wavenumber_per_cm": 129, "bonded_neighbours_Å": {"Si52": "H76 1.63, Si57 2.34, Si59 2.36, Si47 2.40", "H76": "Si52 1.63, Mo85 1.90", "Mo85": "O86 1.67, H76 1.90, Cl89 2.27, Cl90 2.30, Cl88 2.35, Cl87 2.50", "Cl87": "Mo85 2.50"}, "loewdin_charges_e": {"Si52": 0.31, "H76": -0.09, "Mo85": 1.33, "Cl87": -0.34, "mean of all atoms": 0.04}, "gap_eV": {"r²SCAN+rVV10": 0.61, "HSE06-D3(BJ)": 0.92}, "dipole_e_Å": -0.7}, {"state": "the path's end", "is": "a minimum", "energy_eV": -0.1, "lengths_Å": {"Si52–Cl87": 2.15, "Mo85–H76": 1.67, "Si52–H76": 2.97, "Mo85–Cl87": 2.83}, "bonded_neighbours_Å": {"Si52": "Cl87 2.15, Si57 2.34, Si59 2.34, Si47 2.36", "H76": "Mo85 1.67", "Mo85": "H76 1.67, O86 1.68, Cl90 2.25, Cl89 2.27, Cl88 2.38, Cl87 2.83", "Cl87": "Si52 2.15, Mo85 2.83"}, "loewdin_charges_e": {"Si52": 0.33, "H76": -0.06, "Mo85": 1.28, "Cl87": -0.18, "mean of all atoms": 0.04}, "gap_eV": {"r²SCAN+rVV10": 1.14, "HSE06-D3(BJ)": 1.69}, "dipole_e_Å": -0.54}, {"state": "the surface after the step", "is": "a minimum", "lengths_Å": {"Si52–Cl87": 2.09}, "bonded_neighbours_Å": {"Si52": "Cl87 2.09, Si57 2.34, Si59 2.34, Si47 2.35", "Cl87": "Si52 2.09"}, "loewdin_charges_e": {"Si52": 0.37, "Cl87": -0.25, "mean of all atoms": 0.04}, "gap_eV": {"r²SCAN+rVV10": 2.07, "HSE06-D3(BJ)": 2.51}, "band_edges_from_the_vacuum_eV": {"r²SCAN+rVV10": {"highest_filled": -5.46, "lowest_empty": -3.39}, "HSE06-D3(BJ)": {"highest_filled": -5.7, "lowest_empty": -3.19}}, "dipole_e_Å": -0.11}], "notes_on_the_results": {"doubts": ["A lower electronic state turned up at the path's start, and was relaxed there. The path itself was followed in a higher one."]}}, {"sort": "scission of its Mo–Cl bond", "equation": "MoOCl₄ → MoOCl₃* + Cl*, opening one of the face's Si–Si bonds", "outcome": "All the structures that it had calculated, on any proposed path, were then linked to their near neighbours. The top that is given is the highest structure on the lowest such chain from the whole molecule to a product of this sort, perhaps at another site. That product is the one given on the surface. Any doubts or notes on a saddle or a path are the first search's.", "doubts": ["Its top is the highest structure on the lowest way through all that DFT's search calculated, and may be no true saddle.", "Some of these results are doubtful; see the notes after them."], "values": [{"quantity": "barrier, from the bound molecule to the approximate top", "eV": {"r²SCAN+rVV10": 1.68, "HSE06-D3(BJ)": 1.47, "optB88-vdW": 1.72, "rev-vdW-DF2": 1.67}, "agreement": "The slab's 4 methods with dispersion span 0.25 eV, or 15% of r²SCAN+rVV10's value."}, {"quantity": "energy of the approximate top, from the reactants apart", "eV": {"r²SCAN+rVV10": 1.06, "HSE06-D3(BJ)": 0.75, "optB88-vdW": 0.94, "rev-vdW-DF2": 1.06}, "agreement": "The slab's 4 methods with dispersion agree on the sign, and span 0.31 eV, or 29% of r²SCAN+rVV10's value."}, {"quantity": "reaction energy with all the products on the surface, from the reactants apart", "eV": {"r²SCAN+rVV10": 0.44, "HSE06-D3(BJ)": 0.04, "optB88-vdW": 0.32, "rev-vdW-DF2": 0.42}, "agreement": "The slab's 4 methods with dispersion agree on the sign, and span 0.40 eV, or 91% of r²SCAN+rVV10's value."}], "notes": ["Where two minima follow each other on the path, the saddle between them wasn't located. They can differ in conformation or in bonding.", "HSE06-D3(BJ)'s values are less sure, since the program warned of the path's start, saddle 2 and the approximate top (gap may close, dispersion reference change).", "optB88-vdW's values are less sure, since the program warned of saddle 3 (changed order).", "In optB88-vdW the atoms' moments differ much from r²SCAN+rVV10's in saddle 1.", "In rev-vdW-DF2 the atoms' moments differ much from r²SCAN+rVV10's in saddle 1."], "states": [{"state": "the approximate top", "lengths_Å": {"Mo85–Si49": 2.77, "Cl87–Si46": 2.72, "Mo85–Cl87": 3.59, "Si49–Si46": 4.03}, "bonded_neighbours_Å": {"Si46": "Si39 2.32, Si37 2.32, Si28 2.34", "Si49": "H73 1.60, Cl87 2.12, Si58 2.35, Si56 2.35, Mo85 2.77", "Mo85": "O86 1.68, H73 1.87, Cl90 2.29, Cl88 2.29, Cl89 2.36, Si49 2.77", "Cl87": "Si49 2.12"}, "loewdin_charges_e": {"Si46": 0.11, "Si49": 0.45, "Mo85": 1.2, "Cl87": -0.14, "mean of all atoms": 0.04}, "moments_muB": {"cell": 0.0, "Mo85": 0.44, "Si46": -0.29}, "gap_eV": {"r²SCAN+rVV10": 0.38, "HSE06-D3(BJ)": 0.52}, "dipole_e_Å": -1.01}, {"state": "the products together on the surface", "bonded_neighbours_Å": {"Si46": "Cl87 2.18, Si37 2.33, Si39 2.33, Si28 2.37", "Si49": "H73 1.63, Si58 2.35, Si56 2.36, Mo85 2.49, Cl87 2.52", "Mo85": "O86 1.68, H73 1.91, Cl90 2.28, Cl88 2.30, Cl89 2.41, Si49 2.49", "Cl87": "Si46 2.18, Si49 2.52"}, "loewdin_charges_e": {"Si46": 0.31, "Si49": 0.27, "Mo85": 1.2, "Cl87": -0.15, "mean of all atoms": 0.04}, "gap_eV": {"r²SCAN+rVV10": 1.85, "HSE06-D3(BJ)": 2.36}, "dipole_e_Å": -1.05}], "notes_on_the_results": {"doubts": ["A stretch of that way, between two like minima, has no located saddle, and a higher one may lie there.", "Its path passes through a reacted state 0.2 eV below its product in r²SCAN+rVV10, in which the new bonds aren't yet those of the equation. The reaction may stop there, and that earlier step has no rate of its own here.", "The total spin changes between intermediate 1 and intermediate 2. The crossing between the spin states wasn't calculated, and may lie higher or slow the step.", "The program warned of the electronic state or energy of intermediate 3 (changed order).", "The program warned of the electronic state or energy of saddle 3 (changed order).", "The program warned of the electronic state or energy of intermediate 4 (changed order).", "The single point of the path's end has a force of 0.12 eV/Å, where the run that made its structure had 0.02."]}}], "rates": {"about": "Rates are by transition-state theory, from each named method's energies on r²SCAN+rVV10's structures, with a value for each temperature. The spread is the range of the methods' logarithms. rev-vdW-DF2 and optB88-vdW are close kin, so their agreement shows little. Gases are ideal, with their translation, rigid rotation, symmetry number and spin. Calculated vibrations are r²SCAN+rVV10's harmonic ones, of the whole molecule and of the surface's light atoms that it engages. A small imaginary one counts as real, and any under 50 cm⁻¹ is raised to that. Estimated vibrations come from a rule of ours, which turns a gas's rigid motions into soft vibrations and is fitted to calculated ones, so their prefactors are only typical ones. On 919 calculated states, most of them outside that fit, it misses the free energy's thermal part by 12% on average (about 13-fold in a rate at 280 °C), and by far more with bulky ligands, so it's shifted to match a like calculated state where there is one. Every site is taken to cover 0.2 nm², to match the calculated one, to ignore its neighbours and to trap each molecule that strikes it while it's empty. Desorption follows from that by detailed balance. “At once” marks a constant over kT/h, about 10¹³ s⁻¹, where this theory fails and no spread is given. A reaction's rate is how fast an unreacted site is converted for good, if that were its only reaction. A product can fall back until its by-product leaves, or until a further step uses it up, which is assumed to take a second. Only the time that a site spends unreacted is counted, so a rate can exceed that step's. The rate includes the wait for a molecule, so it can't exceed the collisions, and methods that all reach that limit may still differ on the barrier. Tunnelling, other conformers and a weakly bound molecule's free gliding are left out, so the spread isn't the whole error. These are single steps on an ideal face, and not rates of growth.", "celsius": [150, 250, 350, 450], "gas_pressure_Pa": 10, "log10_collisions_with_a_site_per_second": [4.2, 4.2, 4.1, 4.1], "the_whole_molecule": {"vibrations": "calculated", "entropy_of_adsorption_J_per_mol_K_at_250_C_and_1_bar": -162, "desorption": {"log10_rate_constant_per_second": {"r²SCAN+rVV10": [10.2, 11.4, 12.2, 12.7], "rev-vdW-DF2": [10.4, 11.5, 12.3, 12.8], "optB88-vdW": [8.4, 9.9, 10.9, 11.7], "HSE06-D3(BJ)": [9.1, 10.5, 11.5, 12.1], "spread": [2.0, 1.6, 1.4, 1.1]}}, "log10_share_of_sites_taken_if_it_did_not_react": {"r²SCAN+rVV10": [-6.0, -7.3, -8.1, -8.7], "rev-vdW-DF2": [-6.1, -7.4, -8.2, -8.7], "optB88-vdW": [-4.1, -5.8, -6.8, -7.6], "HSE06-D3(BJ)": [-4.9, -6.4, -7.3, -8.0], "spread": [2.0, 1.6, 1.4, 1.1]}}, "reactions": [{"equation": "Si–H* + MoOCl₄ → Si–MoOCl₃* + HCl", "vibrations": "calculated", "over_its_transition_state_from_the_bound_molecule": {"log10_rate_constant_per_second": {"r²SCAN+rVV10": [-1.2, 1.8, 3.9, 5.4], "rev-vdW-DF2": [-3.0, 0.4, 2.7, 4.4], "optB88-vdW": [-3.3, 0.2, 2.5, 4.2], "HSE06-D3(BJ)": [4.2, 6.2, 7.6, 8.6], "spread": [7.5, 6.0, 5.1, 4.4]}}, "log10_reverse_rate_constant_per_second": {"r²SCAN+rVV10": [10.6, 11.1, 11.4, 11.7], "rev-vdW-DF2": [8.2, 9.1, 9.8, 10.2], "optB88-vdW": [8.6, 9.5, 10.1, 10.5], "HSE06-D3(BJ)": ["at once", "at once", "at once", "at once"]}, "desorption_of_its_by_product": {"log10_rate_constant_per_second": {"r²SCAN+rVV10": [12.4, 12.7, 12.9, 13.1], "rev-vdW-DF2": [12.6, 12.9, 13.1, "at once"], "optB88-vdW": [11.9, 12.3, 12.6, 12.8], "HSE06-D3(BJ)": [11.9, 12.4, 12.6, 12.8], "spread": [0.7, 0.6, 0.5, null]}}, "log10_chance_that_a_colliding_molecule_reacts_before_it_leaves": {"r²SCAN+rVV10": [-11.4, -9.6, -8.3, -7.3], "rev-vdW-DF2": [-13.4, -11.1, -9.6, -8.4], "optB88-vdW": [-11.7, -9.8, -8.4, -7.4], "HSE06-D3(BJ)": [-6.8, -5.6, -4.9, -4.3], "spread": [6.6, 5.5, 4.7, 4.1]}, "log10_rate_per_site_per_second_if_it_were_the_only_reaction": {"r²SCAN+rVV10": [-7.2, -5.4, -4.2, -3.2], "rev-vdW-DF2": [-9.1, -7.0, -5.5, -4.3], "optB88-vdW": [-7.5, -5.6, -4.3, -3.4], "HSE06-D3(BJ)": [-2.5, -1.5, -0.8, -0.2], "spread": [6.6, 5.5, 4.7, 4.1]}}, {"equation": "Si–H* + MoOCl₄ → Si–(MoOCl₄·H)*", "note": "By r²SCAN+rVV10 at 150 °C its product mostly falls back, so its rate rests on the assumed further step, and would be higher if that is quicker.", "vibrations": "calculated and estimated", "over_its_transition_state_from_the_bound_molecule": {"log10_rate_constant_per_second": {"r²SCAN+rVV10": [0.3, 3.1, 5.0, 6.3], "rev-vdW-DF2": [1.2, 3.8, 5.6, 6.9], "optB88-vdW": [0.6, 3.3, 5.2, 6.5], "HSE06-D3(BJ)": [2.3, 4.7, 6.3, 7.5], "spread": [2.0, 1.6, 1.3, 1.2]}}, "log10_rate_per_site_per_second_if_it_were_the_only_reaction": {"r²SCAN+rVV10": [-8.5, -8.9, -9.2, -9.4], "rev-vdW-DF2": [-8.8, -9.2, -9.5, -9.6], "optB88-vdW": [-7.1, -7.8, -8.3, -8.6], "HSE06-D3(BJ)": [-4.9, -6.0, -6.8, -7.3], "spread": [3.9, 3.2, 2.7, 2.3]}}, {"equation": "Si–H* + MoOCl₄ → Si–Cl* + MoHOCl₃", "vibrations": "calculated and estimated", "over_its_transition_state_from_the_bound_molecule": {"log10_rate_constant_per_second": {"r²SCAN+rVV10": [-4.4, -1.2, 0.9, 2.4], "rev-vdW-DF2": [-3.2, -0.3, 1.6, 3.1], "optB88-vdW": [-4.1, -1.0, 1.0, 2.6], "HSE06-D3(BJ)": [-2.8, 0.0, 2.0, 3.3], "spread": [1.6, 1.2, 1.1, 0.9]}}, "log10_rate_per_site_per_second_if_it_were_the_only_reaction": {"r²SCAN+rVV10": [-10.4, -8.5, -7.2, -6.2], "rev-vdW-DF2": [-9.4, -7.7, -6.5, -5.7], "optB88-vdW": [-8.3, -6.8, -5.8, -5.0], "HSE06-D3(BJ)": [-7.7, -6.3, -5.4, -4.7], "spread": [2.7, 2.2, 1.8, 1.5]}}, {"equation": "MoOCl₄ → MoOCl₃* + Cl*, opening one of the face's Si–Si bonds", "note": "An approximate top stands in for its transition state, so its rate is rough. By r²SCAN+rVV10 at 150 °C its product mostly falls back, so its rate rests on the assumed further step, and would be higher if that is quicker.", "vibrations": "calculated", "over_its_transition_state_from_the_bound_molecule": {"log10_rate_constant_per_second": {"r²SCAN+rVV10": [-7.4, -3.6, -1.0, 0.9], "rev-vdW-DF2": [-7.3, -3.5, -0.9, 0.9], "optB88-vdW": [-7.8, -3.9, -1.3, 0.6], "HSE06-D3(BJ)": [-4.8, -1.5, 0.7, 2.4], "spread": [3.0, 2.4, 2.0, 1.8]}}, "log10_rate_per_site_per_second_if_it_were_the_only_reaction": {"r²SCAN+rVV10": [-18.9, -17.7, -16.9, -16.3], "rev-vdW-DF2": [-18.6, -17.5, -16.7, -16.1], "optB88-vdW": [-17.4, -16.5, -15.9, -15.4], "HSE06-D3(BJ)": [-14.0, -13.8, -13.6, -13.5], "spread": [4.9, 3.9, 3.3, 2.8]}}]}, "notes_on_the_results": {"doubts": ["In r²SCAN+rVV10 both the bound molecule and the face have gained spin, so an electron has probably moved between them, and the binding includes that.", "D3's coefficients for Mo switch near these structures, by a step of about 0.09 eV for each such atom, so HSE06-D3(BJ)'s values are less sure."]}, "run_times": ["placing of the adsorbate's starts, by geometry alone: 3 s on 4 vCPUs (AMD EPYC).", "relaxations with a learned potential, and not DFT, 2 runs (90 atoms): 1 to 19 s each on one shared H100.", "anneals by molecular dynamics, and relaxations with a learned potential, and not DFT, 5 runs (84 to 90 atoms): 37 to 61 s each on one shared H100.", "search for poses with the learned potential PET-MAD-S 1.6.0 and D3 (90 atoms): 898 s on 16 vCPUs (AMD EPYC).", "r²SCAN+rVV10 relaxation, with the learned potential PET-MAD choosing the steps, 21 runs (84 to 90 atoms): 41 to 670 s each on 16 vCPUs (AMD EPYC, Intel Xeon).", "r²SCAN+rVV10 single point, with a search for lower electronic states, 44 runs (84 to 90 atoms): 65 to 1,819 s each on 16 vCPUs (AMD EPYC, Intel Xeon).", "r²SCAN+rVV10 relaxation of a molecule in the DFT code, with the learned potential PET-MAD choosing the steps, 3 runs (2 to 6 atoms): 19 to 28 s each on 8 vCPUs (AMD EPYC, Intel Xeon).", "r²SCAN+rVV10 single point of a molecule in the DFT code, with a search for lower electronic states, 3 runs (2 to 6 atoms): 23 to 34 s each on 8 vCPUs (AMD EPYC, Intel Xeon).", "search for the step's paths with the learned potential PET-MAD and D3(BJ), 4 runs (90 atoms): 1,050 to 3,887 s each on 16 vCPUs (AMD EPYC, Intel Xeon).", "first guesses at the step's saddles with the learned potential PET-MAD and D3(BJ), 4 runs (90 atoms): 229 to 314 s each on 16 vCPUs (AMD EPYC).", "searches for saddles and their ends with a learned potential, and not DFT, 12 runs (90 atoms): 12 to 518 s each on one shared H100.", "turning groups about their bonds, with no energies, 4 runs: 2 to 4 s each on 4 vCPUs (AMD EPYC, Intel Xeon).", "checks of the proposed structures with the learned potential PET-MAD and D3(BJ), 4 runs (90 atoms): 159 to 265 s each on 8 vCPUs (AMD EPYC).", "r²SCAN+rVV10 search for saddles and their ends in the DFT code, with the learned potential PET-MAD choosing the steps, 6 runs (90 atoms): 738 to 29,169 s each on 32 vCPUs (AMD EPYC, Intel Xeon).", "rev-vdW-DF2 single point, with a search for lower electronic states, 6 runs (84 to 90 atoms): 43 to 356 s each on 16 vCPUs (AMD EPYC, Intel Xeon).", "optB88-vdW single point, with a search for lower electronic states, 6 runs (84 to 90 atoms): 46 to 497 s each on 16 vCPUs (AMD EPYC, Intel Xeon).", "HSE06-D3(BJ) single point, with a search for lower electronic states, 6 runs (84 to 90 atoms): 309 to 1,747 s each on 16 vCPUs (AMD EPYC, Intel Xeon).", "rev-vdW-DF2 single point of a molecule in the DFT code, with a search for lower electronic states, 3 runs (2 to 6 atoms): 20 to 56 s each on 8 vCPUs (AMD EPYC, Intel Xeon).", "optB88-vdW single point of a molecule in the DFT code, with a search for lower electronic states, 3 runs (2 to 6 atoms): 19 to 34 s each on 8 vCPUs (AMD EPYC, Intel Xeon).", "HSE06-D3(BJ) single point of a molecule in the DFT code, with a search for lower electronic states, 3 runs (2 to 6 atoms): 24 to 33 s each on 8 vCPUs (AMD EPYC, Intel Xeon).", "rev-vdW-DF2 single points on 5 structures in the DFT code, with a search for lower electronic states (90 atoms): 1,848 s on 16 vCPUs (Intel Xeon).", "optB88-vdW single points on 5 structures in the DFT code, with a search for lower electronic states (90 atoms): 1,844 s on 16 vCPUs (Intel Xeon).", "HSE06-D3(BJ) single points on 5 structures in the DFT code, with a search for lower electronic states (90 atoms): 10,354 s on 16 vCPUs (Intel Xeon).", "rev-vdW-DF2 single points on 3 structures in the DFT code, with a search for lower electronic states (90 atoms): 1,281 s on 16 vCPUs (Intel Xeon).", "optB88-vdW single points on 3 structures in the DFT code, with a search for lower electronic states (90 atoms): 1,032 s on 16 vCPUs (Intel Xeon).", "HSE06-D3(BJ) single points on 3 structures in the DFT code, with a search for lower electronic states (90 atoms): 10,363 s on 16 vCPUs (Intel Xeon).", "rev-vdW-DF2 single points on 4 structures in the DFT code, with a search for lower electronic states (90 atoms): 447 s on 16 vCPUs (AMD EPYC).", "optB88-vdW single points on 4 structures in the DFT code, with a search for lower electronic states (90 atoms): 839 s on 16 vCPUs (Intel Xeon).", "HSE06-D3(BJ) single points on 4 structures in the DFT code, with a search for lower electronic states (90 atoms): 4,658 s on 16 vCPUs (Intel Xeon).", "rev-vdW-DF2 single points on 6 structures in the DFT code, with a search for lower electronic states (90 atoms): 1,387 s on 16 vCPUs (Intel Xeon).", "optB88-vdW single points on 6 structures in the DFT code, with a search for lower electronic states (90 atoms): 1,376 s on 16 vCPUs (Intel Xeon).", "HSE06-D3(BJ) single points on 6 structures in the DFT code, with a search for lower electronic states (90 atoms): 6,025 s on 16 vCPUs (Intel Xeon).", "r²SCAN+rVV10 force constants by finite differences in the DFT code, 10 runs (84 to 90 atoms): 205 to 2,975 s each on 16 vCPUs (AMD EPYC, Intel Xeon).", "r²SCAN+rVV10 force constants by finite differences in the DFT code, 2 runs (2 to 6 atoms): 53 to 155 s each on 8 vCPUs (AMD EPYC).", "single points of a molecule or a capped cluster in HSE06-D3(BJ), ωB97M-V, r²SCAN+rVV10, in a triple-zeta basis, in the DFT code, 6 runs (6 to 20 atoms): 8 to 59 s each on 8 vCPUs (AMD EPYC).", "CCSD(T) of a molecule or a capped cluster in a triple-zeta basis, with MP2 in a quadruple-zeta one, in the DFT code, 2 runs (14 atoms): 32 to 38 s each on 8 vCPUs (AMD EPYC).", "CCSD(T) of a molecule or a capped cluster in a triple-zeta basis, with MP2 in a quadruple-zeta one, in the DFT code, 2 runs (6 atoms): 26 to 36 s each on 16 vCPUs (AMD EPYC).", "CCSD(T) of a molecule or a capped cluster in a triple-zeta basis, with MP2 in a quadruple-zeta one, in the DFT code, 2 runs (20 atoms): 111 to 247 s each on 32 vCPUs (AMD EPYC).", "ωB97M-V single point, with a search for lower electronic states (90 atoms): 2,495 s on 16 vCPUs (AMD EPYC)."]}